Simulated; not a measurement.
{"formula": "Rb2SmPuTe4", "space_group": "P2/m", "property": "refractive index and optical absorption", "method": {"name": "r²SCAN+rVV10 by independent particles, moved to HSE06's gap, without excitons, local fields, phonons or spin–orbit coupling", "program": "our DFT code", "known_error": "We have no test on magnets or with 4f electrons held in the core, and in our tests on 54 other crystals with direct gaps over 1.2 eV, it missed the refractive index measured below the gap by 3% on average."}, "notes": ["Spin–orbit coupling, which is left out, splits a partly filled f shell, and may change the gap and this spectrum markedly.", "The onsets share the error of HSE06's gap. We have no test on such magnets, and in our tests on four magnetic dioxides of actinides HSE06 missed the measured gap by 0.3 eV on average.", "The remaining notes are on the crystal's structure and ground state.", "Sm is calculated as trivalent, with its 4f electrons held in the core, so their moment and levels are left out. Its PAW file is pslibrary's, regenerated with an added f projector that was set by agreement with VASP.", "Sm's empty 4f level may really lie below the conduction band, and narrow the gap.", "A partly filled 5f shell has several states in r²SCAN, and a calculation can end in one that is up to 0.1 eV per atom above the lowest, with another gap and another ranking of the magnetic orders.", "With moments on an open 5f shell, the gap in r²SCAN+rVV10 was typically one to two thirds of HSE06's in our tests, both without spin–orbit coupling, which may narrow them.", "With spin–orbit coupling a gap in r²SCAN+rVV10 is usually too narrow, so it needn't be nearer the real one than the gap without.", "The ground state's values with spin–orbit coupling are our DFT code's without it, plus the changes that VASP finds in r²SCAN, since our DFT code can't add it with our PAW files that hold 4f electrons in the core.", "r²SCAN+rVV10 can choose the wrong magnetic order, or give one to a crystal that really has none."], "caution": "Some of these results are doubtful; see the notes after them.", "values": {"refractive_index_at_long_wavelengths": 2.4, "electronic_permittivity": 5.78, "refractive_index_at_589_nm": 2.68, "refractive_index_at_589_nm_by_polarisation": {"nearly perpendicular to the ab plane": 2.43, "at 6° from a": 2.77, "along b": 2.83}, "birefringence_at_long_wavelengths": 0.198, "birefringence_at_589_nm": 0.399, "abbe_number": null, "onset_of_direct_absorption_at_1_per_μm_eV": 2.03, "onset_above_band_gap_eV": 0.11, "onset_of_direct_absorption_at_10_per_μm_eV": 2.71, "direct_absorption_at_589_nm_per_μm": 1.1, "efficiency_of_an_ideal_solar_cell_0.5_μm_thick_by_direct_absorption_percent": 19.2}, "structure": {"cell": {"a": 7.966, "b": 4.572, "c": 8.81, "beta": 107.46}, "sites": [["Rb", "1a", 0, 0, 0], ["Rb", "1e", 0.5, 0.5, 0], ["Sm", "1f", 0, 0.5, 0.5], ["Pu", "1g", 0.5, 0, 0.5], ["Te", "2m", 0.2336, 0, 0.7052], ["Te", "2n", 0.2638, 0.5, 0.2955]], "relaxed_in": "r²SCAN+rVV10", "starting_structure": "a calculated one from the Alexandria database"}, "ground_state": {"method": "r²SCAN+rVV10", "program": "our DFT code", "energy_above_hull_meV_per_atom": 0, "magnetic_order_without_4f_moments": "antiferromagnetic"}, "notes_on_the_results": {"notes": ["Every transition is moved up by 0.98 eV, which makes the least direct gap 1.92 eV, as in HSE06. That is also its band gap.", "The transition across r²SCAN+rVV10's least direct gap is forbidden or nearly so: its Kane energy 2|p|²/m is under 0.01 eV. The first transition at that point whose mean Kane energy is 1 eV or more lies 1.53 eV higher.", "Some polarisation reaches 1 per μm at 1.96 eV, and at 2.63 eV all of them do, a spread of 0.67 eV. The first polarisation lies at 4° from a and the last perpendicular to the ab plane, 86° apart. In between, the strongest absorption falls back to 1.2 per μm, at 2.31 eV.", "Up to 9 eV, the mean ε₂, smoothed by 0.1 eV, has peaks of 6.5 at 3.7 eV and 8.0 at 6.4 eV.", "Light of 589 nm lies above the direct gap, so the index there is the real part of a complex one, which we haven't tested and which can change fast with the wavelength. The mean index rises by 0.2653 from 656 to 486 nm, for an Abbe number of 6.3, which doesn't count, since the crystal absorbs at or near those wavelengths.", "Sunlight (AM1.5G) offers 16.5 mA/cm² above the band gap of 1.92 eV, of which a film 500 nm thick on a mirror, with no reflection at its front, absorbs 12.9. With only the radiative loss of a perfect absorber with that gap, a film's efficiency would be 19.2%. That is as uncertain as the absorption near the edge.", "The shift exceeds the gap that it corrects, so the strength of the absorption near the edge is uncertain. Where that absorption is strong, the index is uncertain too, even at long wavelengths. In a magnet one shift for all transitions is crude, and those within an ion's own shell, which colour many such crystals, are missing. With Pu, spin–orbit coupling could lower the edge by anything from almost nothing to about 1.2 eV, and no value from this spectrum is corrected for that. If p, d or f levels of Pu and Te form a band edge, spin–orbit coupling mixes them, which can brighten a weak or forbidden transition, though not one that parity forbids, and can shrink the spread between polarisations. The 4f electrons of Sm are held in the core, so every transition from or to them is missing, and the real crystal can absorb light below these onsets. r²SCAN+rVV10 misplaces the f levels of Pu, so the transitions from or to them are unreliable.", "The remaining notes are on the crystal's structure and ground state.", "The ground state's moments on plutonium are the spins alone, without the orbital moments that spin–orbit coupling brings. The real moments on plutonium, and their order, may be quite different, or they may vanish.", "The ground state's band edges weren't searched for again with spin–orbit coupling, so its gap with that may be too wide."]}, "run_times": {"this_property": ["Our DFT code, HSE06 single point with band energies, 2 runs (16 atoms, 16 k-points, spin-polarised): 16 min (bands at 4 k-points) and 24 min (bands at 5 k-points) on 32 vCPUs (Intel Xeon).", "Our DFT code, PBEsol+U single point, 2 runs (16 atoms, 6 k-points, spin-polarised): 14 to 46 s each on 4 vCPUs (AMD EPYC).", "Our DFT code, PBEsol+U search for the lowest filling of the orbitals (16 atoms, 6 k-points, spin-polarised, light settings): 2.0 min on 4 vCPUs (AMD EPYC).", "Our DFT code, r²SCAN+rVV10 single point with independent-particle optics, 2 runs (16 atoms, 64 k-points, spin-polarised): 4.8 min (1 k-point for the optics, 62 empty bands) and 36 min (137 empty bands, k·p interpolation between the k-points) on 16 vCPUs.", "Together these used 32 vCPU-hours."]}}